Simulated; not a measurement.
{"formula": "DyNbO4", "space_group": "I4_1/a", "property": "point defect", "of": {"defect": "interstitial Nb"}, "method": {"name": "DD-RSH-CAM supercell at one k-point, with the atoms held where r²SCAN left them after a search in PBEsol, and corrected for its size", "program": "VASP 6.6.1, with our DFT code for the band gap and the permittivities, and pydefect 0.10.1 for the correction"}, "notes": ["Charges from +5 to −1 were calculated, in a supercell of 60 atoms whose images lie 9.9 Å apart. There, at one mean-value k-point, away from Γ, VASP relaxed 19 defect structures with PBEsol, and then, with r²SCAN, the best at each charge that the defect held. A relaxation stops, often at its first step in the second functional, once it is predicted to gain under 4 meV more in the first or 8 meV in the second, and that gain is counted. One that runs out of steps may have up to 50 meV left. The size correction (after Kumagai and Oba) uses a static permittivity of 14 to 21 by axis.", "Each charge's spin was chosen at a k-point that splits degenerate levels, and in PBEsol unless another came close there, so a higher one may be the true one. Only its likeliest places were calculated, so a lower one may have been missed. Only the nearest neighbours are listed, so longer bonds may be left out.", "The remaining notes are on the crystal's structure and ground state.", "Dy is calculated as trivalent, with its 4f electrons held in the core, so their moment and levels are left out. Its PAW file is pslibrary's, regenerated with an added f projector that was set by agreement with VASP.", "The gap in r²SCAN is usually too narrow, but the 4f levels that are left out, above all Pr's and Tb's, can really lie inside a wide gap, and make the real one narrower still."], "caution": "Some of these results are doubtful; see the notes after them.", "values": {"host_band_gap_eV": 6.62, "stable_charges": [5, 3, 2, 1, 0, -1], "transition_levels": [{"charges": "+5/+3", "above_valence_band_eV": 3.5, "below_conduction_band_eV": 3.12}, {"charges": "+3/+2", "above_valence_band_eV": 3.94, "below_conduction_band_eV": 2.68}, {"charges": "+2/+1", "above_valence_band_eV": 4.07, "below_conduction_band_eV": 2.55}, {"charges": "+1/0", "above_valence_band_eV": 5.04, "below_conduction_band_eV": 1.58}, {"charges": "0/-1", "above_valence_band_eV": 5.29, "below_conduction_band_eV": 1.33}]}, "structure": {"origin_choice": 2, "cell": {"a": 5.191, "c": 10.965}, "sites": [["Dy", "4a", 0, 0.25, 0.125], ["Nb", "4b", 0, 0.25, 0.625], ["O", "16f", 0.1778, 0.0003, 0.2852]], "relaxed_in": "r²SCAN", "starting_structure": "a calculated one from the Materials Project"}, "ground_state": {"method": "r²SCAN", "program": "our DFT code", "energy_above_hull_meV_per_atom": 0, "magnetic_order_without_4f_moments": "none"}, "notes_on_the_results": {"notes": ["VASP then ran DD-RSH-CAM on seven of the defect's structures and on the perfect cell, with the atoms held. Those are the states that were stable in r²SCAN or might become so, with any other spin that lay lowest in PBEsol but that neither of the two could hold, and the hybrid hasn't tested any other charge. The valence-band top is the perfect cell's highest level, moved by r²SCAN's step from its k-point to the true top, and the gap of 6.6 eV is DD-RSH-CAM's by our DFT code. The 4f electrons of Dy are held in the core, so any band edge, level or trapping that they would bring is left out. DD-RSH-CAM's share of exact exchange falls from 100% at short range to 22% at long range, which is the inverse of the crystal's electronic permittivity, and is half way between at 0.3 Å. Where a band edge is made of d levels whose shell isn't full, DD-RSH-CAM's gap can be far too wide: by 1 to 3 eV in the monoxides from MnO to NiO (Liu et al., 2020, J. Phys.: Condens. Matter 32, 015502). In our tests it is 0.7 eV too wide in TiO₂, whose shell is empty, and in LiCoO₂, whose cobalt has no moment, it is 6.5 eV where HSE06 gives 4.2.", "As the Fermi level rises through the gap, the defect's charge goes from +5 to +3, then +2, then +1, then 0, then −1. (+5/+3) lies 3.50 eV above the valence-band top and 3.12 eV below the conduction-band bottom. It takes more than one electron at once (negative U), and there the charge +4 lies 0.11 eV higher. (+3/+2) lies 3.94 eV above the valence-band top and 2.68 eV below the conduction-band bottom. (+2/+1) lies 4.07 eV above the valence-band top and 2.55 eV below the conduction-band bottom. (+1/0) lies 5.04 eV above the valence-band top and 1.58 eV below the conduction-band bottom. (0/−1) lies 5.29 eV above the valence-band top and 1.33 eV below the conduction-band bottom.", "Counting from the valence-band top, the study from r²SCAN's energies, in HSE06's gap of 5.5 eV, has (+5/+4) at 2.90 eV; (+4/+3) at 2.94 eV; (+3/+2) at 3.13 eV; (+2/+1) at 3.28 eV; (+1/0) at 4.19 eV; (0/−1) at 4.51 eV. That puts (+5/+4) 2.56 eV, (+4/+3) 2.52 eV, (+3/+2) 2.33 eV, (+2/+1) 2.18 eV, (+1/0) 1.27 eV and (0/−1) 0.95 eV below HSE06's conduction-band bottom.", "At a charge of +3, it has 6 O at 2.02 to 2.11 Å. At a charge of +2, with one unpaired electron and 78% of the atoms' spin on two Nb, it has 6 O at 2.02 to 2.16 Å. At a charge of +1, it has 6 O at 2.04 to 2.27 Å. At a charge of +5, it has 6 O at 1.85 to 2.16 Å, and one Nb atom has moved 1.5 Å away from it. At a charge of 0, with one unpaired electron and 86% of the atoms' spin on two Nb, it has 6 O at 2.13 to 2.21 Å and 1 Nb at 2.57 Å.", "At a charge of +5, DD-RSH-CAM leaves a force of 0.9 eV/Å, net of any in the perfect cell, on an atom, so that state might gain up to some tenths of an eV by relaxing.", "Where Nb has a partly filled d or f shell, its levels are less sure, since its structures and spins come from semilocal functionals, and a hybrid too can misplace such a shell. At a charge of +5 the correction for the cell's size is 2.9 eV. It takes the charge as a point, and hasn't been tested here at so high a charge, so what rests on that state is less sure than usual.", "The charge +2 is stable by only 0.07 eV, which is within this method's error, so it may not be stable at all.", "Another form of this crystal is 3 meV per atom lower, so this one may be unstable to a distortion that this supercell can't hold."], "on_the_method": {"known_error": "This sort of defect wasn't checked systematically, but donors' levels deeper than 0.1 eV were 0.4 eV from measured ones on average, and anion vacancies' 0.2 eV."}}, "run_times": {"this_property": ["Our DFT code, r²SCAN DFPT permittivity and Born charges with their ground state (12 atoms, 75 k-points): 2.4 min on 4 vCPUs (Intel Xeon Platinum 8259CL).", "Our DFT code, RPA@r²SCAN dielectric matrix at one q-point with its ground state (12 atoms, 9 k-points, 1,326 empty bands, 150 eV screening cutoff): 12 s on 16 vCPUs (AMD EPYC).", "Our DFT code, DD-RSH-CAM single point (12 atoms, 32 k-points): 19 s on 16 vCPUs (Intel Xeon).", "Our DFT code, DD-RSH-CAM's screened stand-in single point with band energies (12 atoms, 32 k-points, bands at 3 k-points): 29 s on 16 vCPUs (Intel Xeon).", "Our DFT code, r²SCAN single point (12 atoms, 75 k-points): 5 s on 4 vCPUs (Intel Xeon).", "Our DFT code, HSE06 single point with band energies (12 atoms, 32 k-points, bands at 3 k-points): 28 s on 16 vCPUs (AMD EPYC).", "Our DFT code, r²SCAN single point with band energies (12 atoms, 128 k-points, bands at 4 k-points): 5 s on 4 vCPUs (Intel Xeon).", "Our DFT code, r²SCAN DFPT Γ-point phonons, permittivity and Born charges with their ground state (12 atoms, 75 k-points): 5.8 min on 4 vCPUs (Intel Xeon 6975P-C).", "pydefect, finite-size charge corrections, 29 runs: 2 to 3 s each on 4 vCPUs (AMD EPYC), summing to 61 s.", "Its runs, timed or not, include those on the perfect crystal, and the semilocal search for the defect's structures."]}}